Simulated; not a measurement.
{"formula": "Ag3Sn", "space_group": "I4/mmm", "property": "electron–phonon coupling and superconductivity", "method": {"name": "Harmonic phonons and their coupling to the electrons by linear response in r²SCAN, without spin–orbit coupling, and then the isotropic Eliashberg equations, with an assumed μ* of 0.13, the conventional value (arXiv:cond-mat/9604124), which we take at the phonons' root mean square energy", "program": "dft", "known_error": "In our tests on 39 superconductors it gave 0.3 to 5.5 times the measured transition temperature, and typically 1.3 times, on 20 its λ was typically 1.5 times the value inferred from experiment, and a few metals that hardly superconduct, or don't, got transitions of up to 12 K."}, "notes": ["The mesh of phonons stands for a supercell 12 Å wide. The electrons' smearing of 0.4 eV, with which the phonons were calculated, can hide a weak charge-density wave. For the sums over the Fermi surface, the phonons and their coupling were interpolated onto a much denser mesh.", "Our own script gets the gap at 0 K, which is Δ and not 2Δ, from the isotropic transition by Mitrović's fit, the coherence length from that gap, and the penetration depth from λ and the plasma energy, as means over directions for a crystal without defects.", "The remaining notes are on the crystal's structure and ground state.", "r²SCAN puts grey tin, the reference for Sn, about 0.1 eV per atom too far below white tin, the metal (against the real difference in Mehl et al., arXiv:2010.07168). So a metal's formation energy can be about 0.1 eV too high for each Sn atom, as our fit to measured intermetallics also finds, with a wide scatter. That changes its energy above the hull only where elemental Sn is a competing phase."], "caution": "Some of these results are doubtful; see the notes after them.", "values": {"electron_phonon_coupling_lambda": 0.44, "lambda_by_the_element_that_moves": {"Ag": 0.33, "Sn": 0.11}, "three_lowest_branches_share_of_lambda_percent": 41, "most_strongly_coupled_share_of_the_zone_that_gives_half_of_lambda_percent": 39, "superconducting_temperature_K": 0.29, "superconducting_temperature_at_other_mu_star_K": {"0.10": 0.58, "0.16": 0.11}, "superconducting_temperature_anisotropic_K": 0.34, "superconducting_temperature_by_mcmillans_formula_K": 0.34, "superconducting_temperature_by_allen_and_dynes_formula_K": 0.34, "superconducting_gap_meV": 0.043, "london_penetration_depth_nm": 33, "coherence_length_nm": 3600, "sommerfeld_coefficient_with_phonon_enhancement_mJ_per_K2_per_mol_of_formula_units": 4.4, "states_of_both_spins_at_fermi_level_per_eV_per_atom": 0.32, "plasma_energy_eV": 7.1, "root_mean_square_fermi_speed_1e6_m_per_s": 1.06, "coupling_weighted_logarithmic_mean_phonon_energy_meV": 8.1, "coupling_weighted_root_mean_square_phonon_energy_meV": 9.9, "lambda_times_mean_square_phonon_energy_meV2": 43, "phonon_energy_below_which_half_of_lambda_lies_meV": 8.7, "highest_phonon_energy_meV": 18}, "measured": ["Measured on Ag3Sn (Pmmn): superconducting temperature 1.36 K."], "structure": {"cell": {"a": 4.24, "c": 8.396}, "sites": [["Ag", "2a", 0, 0, 0], ["Ag", "4d", 0, 0.5, 0.25], ["Sn", "2b", 0, 0, 0.5]], "relaxed_in": "r²SCAN", "starting_structure": "a calculated one from the Alexandria database"}, "ground_state": {"method": "r²SCAN", "program": "dft", "energy_above_hull_meV_per_atom": 42, "magnetic_order": "none"}, "notes_on_the_results": {"notes": ["The density of states is averaged over much less than 0.1 eV, and a mean over that range differs from it.", "The anisotropic transition temperature is from equations that let the gap vary over the Fermi surface, and follow the density of states away from the Fermi level. At a quarter of that temperature, the middle 90% of the states at the Fermi level have gaps of 0.038 to 0.063 meV, a spread of 51% of their mean. With a transition under 1 K, that spread is unsure, and isn't among the values.", "With an eighth of the points on the mesh for the Fermi surface, λ comes out within 1%, and the transition within 0.1 K. The full mesh's density of states is within 3% of the converged one. The phonons' own mesh wasn't refined. At q = (0.5, 0, 0.5) in the reciprocal axes of the cell that is given, where a distortion would double the primitive cell, the phonons are merely interpolated, so an instability there could be missed.", "The remaining notes are on the crystal's structure and ground state.", "Another structure of this formula, one built by analogy in space group Cmcm, lies 23 meV per atom below the crystal.", "Another structure of this formula, a measured one (COD 9011118) in space group Pmmn, lies 21 meV per atom below the crystal."]}, "run_times": {"this_property": ["r²SCAN single point (4 atoms, 128 k-points): 3 s on 4 vCPUs (Intel Xeon).", "r²SCAN relaxation (4 atoms, 600 k-points, 5 steps): 8 s on 4 vCPUs (Intel Xeon).", "r²SCAN relaxation (4 atoms, 3,200 k-points, 6 steps): 8 s on 16 vCPUs (Intel Xeon).", "r²SCAN DFPT electron–phonon coupling with its ground state, Boltzmann resistivity and Eliashberg equations (4 atoms, 432 k-points, 16-point q-mesh, 8,192-point fine k- and q-mesh): 67 min on 16 vCPUs (Intel Xeon).", "Together these used 18 vCPU-hours."]}}